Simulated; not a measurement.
{"formula": "Mn6O7F5", "space_group": "Amm2", "property": "magnetic ground state among collinear orders", "method": {"name": "r²SCAN+U (U = 1.7 eV on Mn)", "program": "dft", "known_error": "On oxides and halides with a U in our tests, it told rightly whether a magnet has a net moment or is an antiferromagnet in 158 of 184, missed measured ordered moments by 0.3 μB on average, and gave an order to 10 of 11 that really have none. Its competing phases and elements may have used any of our builds. Put on one zero, their energies agreed within 0.13 meV per atom in nine of ten, but about one magnetic run in fifty ended in another state."}, "notes": ["The moments are spins alone, and a site's is that within a sphere whose radius is about 0.4 of its atom's shortest bond.", "A label such as Mn1 counts that element's sites, in the structure's order.", "In our tests on oxides, the gap in r²SCAN with a U missed measured ones by 0.5 eV on average, and was about as often too wide as too narrow."], "caution": "Some of these results are doubtful; see the notes after them.", "values": {"magnetic_order": "ferrimagnetic", "kind_of_order_is_decided_in_this_method": false, "net_moment_μB_per_formula_unit": 1.0, "magnetisation_T": 0.061, "site_moments_μB": {"Mn1": -2.61, "Mn2": 3.31, "Mn3": [3.25, -3.25], "Mn4": [3.37, -3.37], "F2": [0.05, 0.0], "F3": 0.03}, "list_of_orders": [{"order": "spins opposed in none of the Mn3–Mn3 pairs at 2.83 Å, all of the Mn1–Mn4 pairs at 2.99 Å, none of the Mn1–Mn3 pairs at 3.53 Å, half of the Mn2–Mn4 pairs at 3.78 Å, all of the Mn3–Mn4 pairs at 3.84 Å and half of the Mn1–Mn2 pairs at 5.46 Å", "energy_meV_per_magnetic_atom": -14.5}, {"order": "spins opposed in none of the Mn3–Mn3 pairs at 2.83 Å, half of the Mn1–Mn4 pairs at 2.99 Å, none of the Mn1–Mn3 pairs at 3.53 Å, half of the Mn2–Mn4 pairs at 3.78 Å, half of the Mn3–Mn4 pairs at 3.84 Å and none of the Mn1–Mn2 pairs at 5.46 Å", "energy_meV_per_magnetic_atom": -12.6}, {"order": "spins opposed in none of the Mn3–Mn3 pairs at 2.83 Å, all of the Mn1–Mn4 pairs at 2.99 Å, none of the Mn1–Mn3 pairs at 3.53 Å, all of the Mn2–Mn4 pairs at 3.78 Å, all of the Mn3–Mn4 pairs at 3.84 Å and none of the Mn1–Mn2 pairs at 5.46 Å", "energy_meV_per_magnetic_atom": -12.3}, {"order": "spins opposed in all of the Mn3–Mn3 pairs at 2.83 Å, all of the Mn1–Mn4 pairs at 2.99 Å, half of the Mn1–Mn3 pairs at 3.53 Å, half of the Mn2–Mn4 pairs at 3.78 Å, half of the Mn3–Mn4 pairs at 3.84 Å and half of the Mn1–Mn2 pairs at 5.46 Å", "energy_meV_per_magnetic_atom": -10.3}, {"order": "the ground state's order (spins opposed in all of the Mn3–Mn3 pairs at 2.83 Å, half of the Mn1–Mn4 pairs at 2.99 Å, half of the Mn1–Mn3 pairs at 3.53 Å, half of the Mn2–Mn4 pairs at 3.78 Å, all of the Mn3–Mn4 pairs at 3.84 Å and all of the Mn1–Mn2 pairs at 5.46 Å)", "energy_meV_per_magnetic_atom": -10.1}, {"order": "parallel spins", "energy_meV_per_magnetic_atom": 0}]}, "structure": {"cell": {"a": 8.928, "b": 6.16, "c": 6.928}, "sites": [["Mn", "2a", 0, 0, 0], ["Mn", "2b", 0.5, 0, 0.4747], ["Mn", "4c", 0.1552, 0, 0.4679], ["Mn", "4c", 0.3319, 0, 0.9756], ["O", "2a", 0, 0, 0.2811], ["O", "4e", 0.5, 0.1974, 0.97], ["O", "8f", 0.1623, 0.196, 0.987], ["F", "2a", 0, 0, 0.7188], ["F", "4c", 0.3224, 0, 0.6567], ["F", "4c", 0.3355, 0, 0.2815]], "relaxed_in": "r²SCAN+U (U = 1.7 eV on Mn)", "starting_structure": "a calculated one from the Materials Project"}, "ground_state": {"method": "r²SCAN+U", "program": "dft", "energy_above_hull_meV_per_atom": 36}, "notes_on_the_results": {"notes": ["By their coarse meshes of k-points, the list's energies can be several meV off.", "Another structure of this formula, one from the Materials Project in space group Cm, lies 10 meV per atom below the crystal.", "The magnetic order is undecided, since the runs disagree on how the lowest states rank. One of them has a net moment of 15.0 μB per formula unit, and the values are for another. Spins are opposed in all of the Mn3–Mn3 pairs at 2.77 Å and in half of the Mn1–Mn4 pairs at 2.97 Å. The pairs that F bridges at over 140° are Mn–F–Mn at 3.94 Å (141°), half opposed.", "No state is clearly lower than this one, of those found from 38 collinear starts. The list's distances and energies, per Mn, are from rougher runs with fewer k-points, on the structure relaxed from parallel spins. With the two compared states relaxed and with the full k-points, this state lies 17.2 meV per Mn below parallel spins. The order that is lowest in the list has no final run to set against this one, so the pattern of the opposed spins is in doubt. The list leaves out further states, from −10.2 up.", "In its magnetic order, a distortion shifts atoms by up to 0.03 Å, which is averaged out in the structure that is given.", "The electrons with a U may settle in several states, and this is the lowest that a search found in this cell."]}}